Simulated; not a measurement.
{"formula": "Mg2ZnO3", "space_group": "P-3m1", "property": "large polarons", "method": {"name": "r²SCAN, by Fröhlich's model and Feynman's solution of it, from the band masses, the Born charges and the vibrations at Γ", "program": "dft", "known_error": "In our tests on six simple semiconductors and halides, the electrons' coupling lay within 20% of the value that follows from measurements in five (listed by Devreese, arXiv:cond-mat/0004497) and was half of it in CuCl (whose measured phonon we took from memory), and holes, edges of d or f bands and compounds of Pb, Bi or Po weren't tested."}, "notes": ["Masses are in electron masses, at the polar phonons' energy from each band edge, and α is the Fröhlich coupling. The model leaves out short-range forces, which can trap a carrier whatever its α.", "The remaining notes are on the crystal's structure and ground state.", "The gap in r²SCAN is typically 20 to 30% too narrow, by our tests."], "caution": "The crystal's structure or ground state is in some doubt; see the notes after the results.", "structure": {"cell": {"a": 2.991, "c": 7.307}, "sites": [["Mg", "2d", "1/3", "2/3", 0.3341], ["Zn", "1a", 0, 0, 0], ["O", "1b", 0, 0, 0.5], ["O", "2d", "1/3", "2/3", 0.8283]], "relaxed_in": "r²SCAN", "starting_structure": "a calculated one from the Materials Project"}, "values": {"electron_frohlich_coupling": 1.69, "electron_polaron_binding_meV": 133, "electron_polaron_mass_m_e": 0.48, "hole_frohlich_coupling": 4.24, "hole_polaron_binding_meV": 348, "hole_polaron_mass_m_e": 9.0, "mean_longitudinal_polar_phonon_meV": 77}, "ground_state": {"method": "r²SCAN", "program": "dft", "energy_above_hull_meV_per_atom": 34, "magnetic_order": "none"}, "notes_on_the_results": {"notes": ["ε∞ is 3.46 and ε₀ is 13.5, and 1/ε∞ − 1/ε₀, as a mean over directions, is 0.215. The longitudinal polar modes that screen most lie at about 79 meV.", "Electrons, at Γ: the conductivity mass is 0.35, and α uses ⟨√m⟩² = 0.34. Summed over the polar modes, α is 1.69, and with a mean phonon of 77 meV the length √(ħ/2mω) is 12.1 Å. The polaron is bound by 133 meV, and its mass is 0.48.", "Holes, at A: the conductivity mass is 2.8, and α uses ⟨√m⟩² = 2.2, over 2 bands. Summed over the polar modes, α is 4.24, and with a mean phonon of 77 meV the length √(ħ/2mω) is 4.8 Å. The polaron is bound by 348 meV, and its mass is 9.0. With the band's anisotropy, the coupling adds to the polaron's mass, to first order, as α = 4.70 would in a round band. The bands' mixing, which is left out, would make the polaron heavier. By direction and band, the masses run from about 0.46 to 7.9 or more, so one mass stands for them only roughly. So heavy a carrier, with so short a length, may really be a small polaron, which this model doesn't describe.", "Each band within 0.12 eV of an edge is calculated out to 0.4 Å⁻¹ from it, and interpolated smoothly between the calculated directions. The conductivity mass is from the carriers' mean squared speed in those bands, by Boltzmann's weights. Their kT is set to two fifths of the phonons' energy, so that a parabolic band's current would be carried at that energy.", "For the coupling and the range of masses, a band is taken as a parabola in each direction, which understates α and the polaron's mass where it flattens further out. Where it doesn't reach the phonons' energy, the parabola is fitted where it comes nearest to that, and is rough. In the coupling, a split-off band counts by its Boltzmann factor at 300 K, or is left out if it's over 0.04 eV away and flat in some direction. A polaron's mass is the conductivity mass times the factor that Feynman's whole solution gives for the ellipsoid that best fits its band.", "The remaining notes are on the crystal's structure and ground state.", "Learned potentials relaxed some other structures of this formula and put them higher, and DFT didn't calculate them, so one may still be lower."]}, "run_times": {"this_property": ["r²SCAN DFPT Γ-point phonons, permittivity and Born charges with their ground state (6 atoms, 243 k-points, further k-points of its own for the field's response): 12 s on 4 vCPUs (AMD EPYC 9R45).", "r²SCAN single point with band energies, 2 runs (6 atoms, 243 k-points, bands at 56 k-points): 8 s each on 4 vCPUs (AMD EPYC).", "Together these used 1.9 vCPU-minutes."]}}